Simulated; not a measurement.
{"formula": "BaGaN", "space_group": "Pmma", "property": "optical response and colour of a metal", "method": {"name": "r²SCAN+rVV10", "program": "dft", "known_error": "In our tests on 21 metals, its reflectance near 633 nm missed the measured one by 4 percentage points in the median, but by 19 to 28 in copper, TiN and AuAl₂, and in an earlier test by 38 in VN."}, "notes": ["The spectrum is that of independent particles, without local fields or spin–orbit coupling. The free electrons' damping isn't calculated, but taken as 0.1 eV. The transitions between bands are smeared by 0.1 eV, and their lifetimes, which would smooth peaks and dips, are left out.", "A reflectance is a flat surface's at normal incidence, and the colour is that of its mirror reflection in daylight. They and ε are means over polarisations. The film is free-standing and has that mean ε, and the sunlight is AM1.5G. The sphere is far smaller than the wavelength, and a value for a range is a mean over photon energy. The dip is the lowest clear local minimum from 390 to 750 nm, and its place is only rough.", "Local fields would change ε most for light polarised perpendicular to its layers."], "caution": "Some of these results are doubtful; see the notes after them.", "values": {"unscreened_plasma_energy_of_free_electrons_eV": null, "polarisation_of_plasmon_and_onset": "none, as they are those of the mean ε", "lowest_plasmon_eV": null, "interband_onset_eV": null, "reflectance_percent": {"450 nm": 23, "550 nm": 27, "633 nm": 25, "650 nm": 24}, "permittivity_at_633_nm": {"ε1": 6.2, "ε2": 4.5}, "dip_in_reflectance": {"wavelength_nm": 440, "reflectance_percent": 22}, "interband_ε2": {"0.5 eV": 17, "0.75 eV": 12, "1 eV": 8.3, "1.25 eV": 5.8, "1.5 eV": 4.6, "2 eV": 4.7, "3 eV": 4.6, "5 eV": 5.7}, "colour_CIELAB": {"L*": 59, "a*": -5, "b*": 5, "C*": 8}, "sunlight_absorbed_by_an_opaque_piece_percent": 72, "daylight_through_a_10_nm_film_percent": 56, "width_of_hyperbolic_range_eV": 0.0, "absorption_of_a_small_sphere_in_water_um2_per_um3": {"400 to 700 nm": 13, "700 to 1350 nm": 8.6}, "mean_interband_ε2_from_800_to_2500_nm": 8.9}, "structure": {"cell": {"a": 5.991, "b": 3.754, "c": 6.038}, "sites": [["Ba", "2e", 0.25, 0, 0.2472], ["Ga", "2f", 0.25, 0.5, 0.8024], ["N", "2b", 0, 0.5, 0]], "relaxed_in": "r²SCAN+rVV10", "starting_structure": "a calculated one from the Alexandria database"}, "ground_state": {"method": "r²SCAN+rVV10", "program": "dft", "energy_above_hull_meV_per_atom": 38, "magnetic_order": "none"}, "notes_on_the_results": {"notes": ["In this method it is a semimetal, whose few free carriers depend on how the Fermi level is smeared. Their plasma energy comes out about 1.4 eV (1.7 along a, 1.2 along b and 1.4 along c), which is too rough to count as a value, and the plasmon gets none either.", "Up to 8 eV, the mean ε₂ of the transitions between bands has local peaks of 18 at 0.5 eV, 6.5 at 2.4 eV and 7.4 at 4.5 eV. It is already over 1 at 0.3 eV, the lowest energy that is looked at, so no onset is given.", "At 633 nm, depending on the polarisation, it reflects 28% along a, 18% along b and 27% along c, a contrast of 10 points.", "The absorption of a small sphere of it in water has no strong, clear peak between 0.5 and 5 eV, but rises to 53 μm² per μm³ by 5 eV. The sphere's plasmon needs ε₁ near −3.5 and a small ε₂.", "From 0.52 eV to 0.90 eV, ε₁ is negative for one polarisation and positive for another, and that is the widest of several such stretches. But to count as hyperbolic it has to be larger in size than ε₂ in both, and no such range is 0.05 eV wide. Within that stretch it comes nearest at 0.68 eV, where ε is −0.86 + 17i along a, 5.6 + 17i along b and 3.9 + 6.8i along c.", "The remaining notes are on the crystal's structure and ground state.", "The ground state's bands, in r²SCAN+rVV10, touch or overlap only slightly, and that functional can close a real gap."]}, "run_times": {"this_property": ["r²SCAN+rVV10 single point with independent-particle optics (6 atoms, 400 k-points, 200-point k-mesh for the optics, 78 bands, k·p interpolation between the k-points): 38 s on 4 vCPUs (AMD EPYC)."]}}